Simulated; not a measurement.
{"formula": "Ba3NbP3O", "space_group": "Pnma", "property": "spin–orbit splittings at the band edges", "method": {"name": "r²SCAN with spin–orbit coupling", "program": "dft", "known_error": "In our tests on 11 semiconductors with no atom heavier than tellurium, r²SCAN's split-off energies were typically 5% under the measured ones (in Carrier and Wei, arXiv:cond-mat/0403409), while its gaps are usually too narrow, and its spin splittings have had only one test against measurement (Sakano et al., arXiv:1205.3005)."}, "notes": ["The bands, and so the gap, were made self-consistent with spin–orbit coupling, with no atom moved.", "The crystal has an inversion, which with time reversal keeps every level twofold, so no band's spins are split.", "Coordinates of k are in the reciprocal axes of the conventional cell.", "The remaining notes are on the crystal's structure and ground state.", "The gap in r²SCAN+rVV10 is typically 20 to 30% too narrow, by our tests."], "values": {"r²SCAN_gap_without_the_coupling_eV": 1.38, "r²SCAN_gap_with_the_coupling_eV": 1.38, "valence_top_at": "Γ", "conduction_bottom_at": "near k = (0, 0.33, 0.21)", "valence_spin_splitting_meV": 0, "valence_spin_splitting_coefficient_α_eV_Å": 0, "conduction_spin_splitting_meV": 0, "conduction_spin_splitting_coefficient_α_eV_Å": 0}, "structure": {"cell": {"a": 6.634, "b": 10.927, "c": 13.254}, "sites": [["Ba", "4c", 0.2242, 0.25, 0.1287], ["Ba", "8d", 0.2464, 0.5449, 0.3675], ["Nb", "4c", 0.1654, 0.25, 0.5458], ["P", "4c", 0.2262, 0.25, 0.3689], ["P", "8d", 0.2369, 0.5578, 0.1161], ["O", "4c", 0.3827, 0.25, 0.9465]], "relaxed_in": "r²SCAN+rVV10", "starting_structure": "a guess, made by putting other elements into another crystal's structure, and relaxing or resizing it with learned potentials"}, "ground_state": {"method": "r²SCAN+rVV10", "program": "dft", "energy_above_hull_meV_per_atom": 0, "magnetic_order": "none"}, "notes_on_the_results": {"notes": ["Without the coupling, neither edge is a threefold level that lies clear of the other bands, so no split-off energy is given."]}, "run_times": {"this_property": ["r²SCAN single point (32 atoms, 12 k-points): 29 s on 4 vCPUs (AMD EPYC).", "r²SCAN single point (32 atoms, 54 k-points): 19 s on 16 vCPUs (AMD EPYC).", "r²SCAN single point with band energies, 3 runs (32 atoms, 12 k-points): from 17 s (bands at 10 k-points) to 36 s (bands at 40 k-points) on 16 vCPUs, summing to 77 s.", "r²SCAN+SOC single point with band energies (32 atoms, 12 k-points, with a search for the band edges over many further k-points): 50 s on 16 vCPUs (AMD EPYC).", "Together these used 41 vCPU-minutes."]}}